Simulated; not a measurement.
{"material": "amorphous Zn₈₀Sn₁₂Hf₈ oxide", "nominal_atomic_percent": {"Hf": 3.64, "O": 54.55, "Sn": 5.45, "Zn": 36.36}, "how_its_cells_were_made": "The learned potential PET-MAD-S 1.6 cooled 6 melts of about 99 atoms (starting temperature 2300 to 2900 K) at 51 to 63 K/ps, with its pressure corrected to DFT's, to 45% of their starting temperature, and then to 300 K in a few ps. VASP, in r²SCAN+rVV10 without spin, then relaxed each glass's atoms and volume at 0 K. Springs kept the hot anions from pairing. So fast a quench leaves more disorder than a real glass has, and the composition may really crystallise or unmix.", "cell": "Number 4 of 6. One cell's values scatter about the glass's.", "atoms_in_the_cell": {"Hf": 3, "O": 54, "Sn": 6, "Zn": 36}, "structure": {"method": "A learned potential's quench, last relaxed in r²SCAN+rVV10 by our DFT code.", "cubic_cell_side_angstrom": 10.665, "positions_angstrom": {"Hf": [[4.92, 9.19, 5.92], [0.73, 2.2, 2.32], [2.32, 0.93, 7.51]], "O": [[5.22, 6.4, 10.05], [7.34, 0.89, 3.16], [9.55, 0.7, 9.1], [2.1, 3.42, 3.09], [9.85, 3.36, 2.92], [6.59, 5.59, 3.9], [7.77, 5.72, 0.77], [2.27, 6.59, 3.0], [6.62, 0.92, 8.25], [0.71, 0.88, 3.76], [8.9, 5.64, 6.09], [8.49, 0.76, 5.99], [2.02, 7.46, 6.33], [9.7, 8.55, 7.15], [0.28, 3.35, 5.66], [2.2, 9.58, 1.39], [4.67, 5.26, 2.09], [7.97, 3.36, 4.95], [5.51, 8.57, 2.16], [1.18, 2.42, 8.39], [5.2, 2.43, 3.86], [6.22, 5.81, 7.04], [2.23, 7.4, 9.47], [0.16, 8.51, 4.0], [2.31, 4.68, 0.18], [2.92, 1.96, 5.96], [1.74, 1.88, 0.53], [3.74, 1.67, 9.14], [9.42, 6.02, 3.39], [7.03, 3.33, 1.61], [8.48, 8.54, 1.91], [6.31, 3.82, 9.63], [3.58, 9.94, 7.18], [4.46, 9.55, 10.0], [4.31, 0.75, 1.58], [0.35, 5.46, 8.33], [8.47, 6.25, 9.1], [0.75, 10.64, 6.65], [9.9, 1.19, 1.23], [1.81, 10.32, 9.25], [6.28, 8.9, 7.5], [0.0, 6.76, 0.82], [7.1, 0.14, 0.4], [9.96, 3.75, 10.57], [7.47, 8.42, 4.93], [3.3, 4.76, 8.2], [7.08, 8.28, 10.01], [5.9, 2.97, 6.6], [3.28, 9.96, 4.24], [3.62, 4.85, 5.16], [8.7, 3.44, 8.05], [4.72, 7.53, 4.88], [5.64, 0.19, 5.29], [10.0, 8.92, 10.18]], "Sn": [[8.78, 7.44, 0.23], [3.04, 0.39, 0.08], [6.83, 1.74, 5.0], [6.33, 10.03, 9.35], [8.22, 4.33, 9.87], [9.61, 4.44, 4.63]], "Zn": [[7.03, 6.64, 5.48], [1.15, 8.36, 0.19], [6.52, 6.9, 8.59], [7.79, 4.99, 2.53], [0.45, 6.82, 2.77], [0.62, 8.7, 5.91], [5.03, 4.34, 3.87], [5.34, 6.9, 3.13], [0.03, 1.95, 10.05], [8.92, 8.05, 3.73], [1.45, 9.78, 3.34], [5.73, 4.78, 0.58], [9.03, 10.51, 0.2], [2.62, 3.31, 9.47], [10.38, 1.12, 5.4], [2.74, 4.95, 2.09], [8.4, 1.51, 7.84], [2.22, 3.51, 5.03], [0.52, 5.28, 10.32], [4.64, 4.63, 6.8], [7.07, 9.86, 2.2], [5.47, 2.45, 8.47], [7.44, 4.26, 6.75], [5.79, 1.87, 1.98], [9.65, 6.66, 7.57], [3.06, 8.82, 8.61], [3.88, 1.13, 4.51], [2.01, 6.16, 7.67], [8.1, 9.46, 6.41], [8.46, 2.12, 2.08], [10.53, 9.83, 8.44], [2.92, 6.7, 4.8], [3.98, 9.66, 2.49], [3.44, 5.91, 9.87], [5.31, 7.96, 0.41], [10.64, 3.72, 7.6]]}}, "density": {"method": "The volume that VASP's r²SCAN+rVV10 gave after the learned potential's quench.", "known_error": "It was 4% from the measured density (root mean square) in 45 oxide glasses and dense films.", "g_per_cm3": 6.11}, "thermal_conductivity": {"method": "Calculated by the harmonic theory of Allen and Feldman, in r²SCAN+rVV10 without spin, by our plane-wave PAW DFT code. That relaxed the cell's atoms again at its volume, to 0.003 eV/Å, and found its force constants by perturbation theory, at 500 eV and Γ. They were interpolated to 4×4×4 wavevectors, with the long-ranged forces of the Born charges. A mode's diffusivity sums its couplings to the others by the heat flux, and we gave that sum's delta function a Gaussian's standard deviation of 0.94 meV, which is four spacings of the lower half of the modes. The modes have Bose–Einstein statistics, and the structure is frozen at every temperature. Anharmonicity, the long free paths of sound waves, any electrons' heat and a film's interfaces are left out.", "known_error": "It usually reads low, and it failed its check on films. For about 55 bulk oxide glasses at room temperature, it gave a median 0.8 of the measured value, and 0.65 to 1.1 for eight in ten. About a quarter of those were measured as diffusivities, which we multiplied by our own heat capacities. For 19 oxide and nitride films the median was 0.8 too, but that range was 0.5 to 1.6, and it predicted the changes between one laboratory's films no better than assuming none. In–Zn and In–Ga–Zn oxides read 0.45 to 0.75, and no oxide of Hf or Zr could be checked. Other temperatures are nearly unchecked, and the cold values can be much lower still, as Si₃N₄'s was at 100 K.", "at_300_k_w_per_m_k": 0.753, "along_x_y_and_z_at_300_k_w_per_m_k": [0.762, 0.771, 0.725], "by_temperature_w_per_m_k": {"100 K": 0.445, "150 K": 0.571, "200 K": 0.656, "250 K": 0.713, "300 K": 0.753, "400 K": 0.8, "500 K": 0.826, "600 K": 0.841}}, "dielectric_response": {"method": "Perturbation theory in r²SCAN+rVV10 by our DFT code, on a shifted 2×2×2 mesh, with the ions' part from the harmonic modes at Γ. One soft mode can dominate that part in a cell.", "known_error": "These weren't themselves checked against measurements. In 356 oxide cells both constants were a median 2% above those of a method in VASP, whose static constant erred by about 25% against measured oxides. That one was 1.6 to 1.8 times too high for five of nine films with much La or Zr, and only 0.4 to 0.6 of the four highest measured constants, those of Nb₂O₅, SrTa₂O₆, LaLuO₃ and a bismuth borate.", "electronic_dielectric_constant": 4.25, "static_dielectric_constant": 15.4, "mean_born_charges_e": {"Hf": 4.79, "O": -2.11, "Sn": 3.93, "Zn": 2.12}}, "run_times": ["r²SCAN+rVV10 relaxation, perturbation theory with a field and Allen–Feldman sums in our DFT code (99 atoms): 569 s on 16 vCPUs (AMD EPYC)."]}